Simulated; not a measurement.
{"series": "Core levels of the products of the adsorption of the compounds MMe3 on bare AlN(10-10)", "what_changes": "the central atom M", "about": "These values are gathered from the members' own records, and the series may have further members that aren't given here. A pair of members is compared in the methods that have both. The methods disagree on it if two put it in opposite orders, each by more than any stated margin, and it's otherwise too close to tell if one is within that margin. Signs are counted likewise. A percentage is null where the mean size is within the margin. Agreement between methods doesn't show that they're right.", "quantities": [{"quantity": "shift of the named atom's line from the free molecule's, in eV", "methods_and_checks": ["Plane-wave PAW DFT in VASP 6.6.1, as the difference of total energies with and without a core hole, corrected on a surface for the hole's periodic images. Each functional takes the same structure, which r²SCAN+rVV10 in our DFT code relaxed, mostly from a learned potential's proposal. Each element's binding energies are tied to one measured line, so the functionals' agreement on their size shows little, and it's their changes between members that test them. The runs have a frozen core, and on our test molecules r²SCAN's 2p shifts of Al, Si, P and S were on average 6 to 7% larger than all-electron PySCF's, by up to 0.6 eV, and some metals' were off by as large a share or more. A small shift whose initial- and final-state parts nearly cancel can be off by a larger one. A member with unlike atoms of an element gives the sort that its note names. Unless the quantity names an element, that atom can be of another element from one member to the next, as the one that binds comes first. Outside metals each face has its own zero, its vacuum level, so a change of binding energy between faces includes that of their potentials, and spectra wouldn't show it as it stands. Members can differ in their site and coverage, and their own records have the known errors."], "members": [{"member": "AlMe3", "note": "2p3/2 of Al in C2H6Al, bonded to 2 C, and to 2 N of the surface; counted from free AlMe3's Al bonded to 3 C; its sort is unchecked against measurements", "r²SCAN": -0.77, "HSE06": -0.81, "PBEsol": -0.85}, {"member": "GaMe3", "note": "2p3/2 of Ga in CH3Ga, bonded to C, and to 2 N and Al of the surface; counted from free GaMe3's Ga bonded to 3 C; its sort is unchecked against measurements", "r²SCAN": -0.18, "HSE06": -0.13, "PBEsol": -0.25}, {"member": "InMe3", "note": "3d5/2 of In in CH3In, bonded to C, and to 2 N of the surface; counted from free InMe3's In bonded to 3 C; its sort is unchecked against measurements", "r²SCAN": -0.23, "HSE06": -0.22, "PBEsol": -0.33}], "agreement": {"margin": 0.1, "all methods": {"on_each_member's_sign": {"agree": 3, "disagree": 0}, "on_each_pair's_order": {"agree": 2, "disagree": 0, "too_close_to_tell": 1}}, "HSE06 against r²SCAN": {"on_each_member's_sign": {"agree": 3, "disagree": 0}, "on_each_pair's_order": {"agree": 2, "disagree": 0, "too_close_to_tell": 1}, "mean_difference": 0.00667, "mean_absolute_difference_as_percent_of_the_mean_size": 8.5, "mean_absolute_difference_in_changes_between_members_as_percent_of_their_mean_size": 15.3}, "PBEsol against r²SCAN": {"on_each_member's_sign": {"agree": 3, "disagree": 0}, "on_each_pair's_order": {"agree": 2, "disagree": 0, "too_close_to_tell": 1}, "mean_difference": -0.0833, "mean_absolute_difference_as_percent_of_the_mean_size": 21.2, "mean_absolute_difference_in_changes_between_members_as_percent_of_their_mean_size": 5.1}}}, {"quantity": "C 1s binding energy from the clean face's vacuum level, in eV", "methods_and_checks": ["Plane-wave PAW DFT in VASP 6.6.1, as the difference of total energies with and without a core hole, corrected on a surface for the hole's periodic images. Each functional takes the same structure, which r²SCAN+rVV10 in our DFT code relaxed, mostly from a learned potential's proposal. Each element's binding energies are tied to one measured line, so the functionals' agreement on their size shows little, and it's their changes between members that test them. The runs have a frozen core, and on our test molecules r²SCAN's 2p shifts of Al, Si, P and S were on average 6 to 7% larger than all-electron PySCF's, by up to 0.6 eV, and some metals' were off by as large a share or more. A small shift whose initial- and final-state parts nearly cancel can be off by a larger one. A member with unlike atoms of an element gives the sort that its note names. Unless the quantity names an element, that atom can be of another element from one member to the next, as the one that binds comes first. Outside metals each face has its own zero, its vacuum level, so a change of binding energy between faces includes that of their potentials, and spectra wouldn't show it as it stands. Members can differ in their site and coverage, and their own records have the known errors."], "members": [{"member": "AlMe3", "note": "1s of C in CH3, bonded to 3 H, and to Al of the surface; its sort is unchecked against measurements", "r²SCAN": 287.76, "HSE06": 287.76, "PBEsol": 287.89}, {"member": "GaMe3", "note": "1s of C in CH3, bonded to 3 H, and to Al of the surface; its sort is unchecked against measurements", "r²SCAN": 287.79, "HSE06": 287.8, "PBEsol": 287.92}, {"member": "InMe3", "note": "1s of C in CH3, bonded to 3 H, and to Al of the surface; its sort is unchecked against measurements", "r²SCAN": 288.17, "HSE06": 288.18, "PBEsol": 288.27}], "agreement": {"margin": 0.1, "all methods": {"on_each_member's_sign": {"agree": 3, "disagree": 0}, "on_each_pair's_order": {"agree": 2, "disagree": 0, "too_close_to_tell": 1}}, "HSE06 against r²SCAN": {"on_each_member's_sign": {"agree": 3, "disagree": 0}, "on_each_pair's_order": {"agree": 2, "disagree": 0, "too_close_to_tell": 1}, "mean_difference": 0.00667, "mean_absolute_difference_as_percent_of_the_mean_size": 0.0, "mean_absolute_difference_in_changes_between_members_as_percent_of_their_mean_size": 2.4}, "PBEsol against r²SCAN": {"on_each_member's_sign": {"agree": 3, "disagree": 0}, "on_each_pair's_order": {"agree": 2, "disagree": 0, "too_close_to_tell": 1}, "mean_difference": 0.12, "mean_absolute_difference_as_percent_of_the_mean_size": 0.0, "mean_absolute_difference_in_changes_between_members_as_percent_of_their_mean_size": 7.3}}}, {"quantity": "shift from the substrate's own line, of a surface atom that the species has changed, in eV", "methods_and_checks": ["Plane-wave PAW DFT in VASP 6.6.1, as the difference of total energies with and without a core hole, corrected on a surface for the hole's periodic images. Each functional takes the same structure, which r²SCAN+rVV10 in our DFT code relaxed, mostly from a learned potential's proposal. Each element's binding energies are tied to one measured line, so the functionals' agreement on their size shows little, and it's their changes between members that test them. The runs have a frozen core, and on our test molecules r²SCAN's 2p shifts of Al, Si, P and S were on average 6 to 7% larger than all-electron PySCF's, by up to 0.6 eV, and some metals' were off by as large a share or more. A small shift whose initial- and final-state parts nearly cancel can be off by a larger one. A member with unlike atoms of an element gives the sort that its note names. Unless the quantity names an element, that atom can be of another element from one member to the next, as the one that binds comes first. Outside metals each face has its own zero, its vacuum level, so a change of binding energy between faces includes that of their potentials, and spectra wouldn't show it as it stands. Members can differ in their site and coverage, and their own records have the known errors."], "members": [{"member": "AlMe3", "note": "2p3/2 of surface Al bonded to 3 N, and to C of the species; the mean of 1 at -0.08 and 1 at 0.78 in r²SCAN; its sort is unchecked against measurements", "r²SCAN": 0.35, "HSE06": 0.37, "PBEsol": 0.33}, {"member": "GaMe3", "note": "2p3/2 of surface Al bonded to 3 N, and to C of the species; its sort is unchecked against measurements", "r²SCAN": -0.04, "HSE06": -0.02, "PBEsol": -0.04}, {"member": "InMe3", "note": "2p3/2 of surface Al bonded to 3 N, and to C of the species; its sort is unchecked against measurements", "r²SCAN": 0.01, "HSE06": 0.03, "PBEsol": 0.01}], "agreement": {"margin": 0.1, "all methods": {"on_each_member's_sign": {"agree": 1, "disagree": 0, "too_close_to_tell": 2}, "on_each_pair's_order": {"agree": 2, "disagree": 0, "too_close_to_tell": 1}}, "HSE06 against r²SCAN": {"on_each_member's_sign": {"agree": 1, "disagree": 0, "too_close_to_tell": 2}, "on_each_pair's_order": {"agree": 2, "disagree": 0, "too_close_to_tell": 1}, "mean_difference": 0.02, "mean_absolute_difference_as_percent_of_the_mean_size": 15.0, "mean_absolute_difference_in_changes_between_members_as_percent_of_their_mean_size": 0.0}, "PBEsol against r²SCAN": {"on_each_member's_sign": {"agree": 1, "disagree": 0, "too_close_to_tell": 2}, "on_each_pair's_order": {"agree": 2, "disagree": 0, "too_close_to_tell": 1}, "mean_difference": -0.00667, "mean_absolute_difference_as_percent_of_the_mean_size": 5.0, "mean_absolute_difference_in_changes_between_members_as_percent_of_their_mean_size": 5.1}}}]}